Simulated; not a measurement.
{"fragment": "MoO2(acac)2", "formula": "MoC10H14O6", "covered_by": "O*, 8 in the cell, or 4.6 a nm²", "abbreviations": {"acac": "acetylacetonate, C5H7O2"}, "face": "Mo(110)", "about": "Part of a network of reactions for the thermal atomic layer deposition of Mo on itself. The slab was cut from the crystal at rev-vdW-DF2's lattice (a = 3.149 Å), and is 6.7 Å thick, with its lowest 50% of atoms held. In rev-vdW-DF2's tests of this slab with Cl, CO and an adatom, a finer k-mesh than the energies' moved an energy of adsorption by up to 0.03 eV (1.5%), a wider cell (where the site was the same) by 0.02 eV (0.8%), and more held layers by 0.02 eV (0.9%), where the percentages are of those energies' mean size. ", "method": "Plane-wave PAW DFT in our DFT code. rev-vdW-DF2 made the structures and vibrations, from starts that learned potentials proposed, and r²SCAN+rVV10, optB88-vdW and RPBE are single points on those structures. optB88-vdW is close kin to rev-vdW-DF2, so their agreement shows little. RPBE has no dispersion, so it binds large fragments too weakly, to the slab and to each other. A star marks what is adsorbed. Energies are electronic, with no zero-point energy unless they say so. PET-MAD ran with D3 dispersion. The slab is Mo100, with its lowest 50 atoms held, in a cell of 1.75 nm² by 25 Å, with a dipole correction. Its k-mesh is 2×2 shifted for structures and 3×3 for energies, which are extrapolated from a Gaussian smearing of 0.2 eV. Each energy had a search for lower electronic states. rev-vdW-DF2's also tested for a magnet, and the other methods have spin only where it found one. In a bond or a structure the slab's atoms are marked (s) and the layer's (l), and z is from the slab's highest atom under the layer alone. Atoms count as bonded within 1.22 times the sum of their covalent radii plus 0.1 Å, and hollows of different stacking aren't told apart. Wavenumbers are with the slab held still, so by the reduced mass the stretch of a bond to one of its atoms is too low, by up to about half where that atom is much the lighter. The layer is held still too, so the stretch of a heavy atom's bond to one of its light atoms can be several times too low. The layer's copies are spectators, and whatever the equation names is added to them. Every structure has that same count, which stay whole on the slab but are arranged anew, and its energy is taken against the layer alone, as its own search arranged it, which needn't be the lowest way. What is added can squeeze the spectators into the rest of a small cell, which can cost more than on a wide face at this coverage. Only a metal atom that is added, bare or in a complex, may bond to spectators, and not if one of its ligands is their like. Any other bond to one counts as another species, and so as another step. Whether such a layer would form, or last at a process's temperature, isn't tested here.", "the_layer_alone_in_rev-vdW-DF2": {"copies_by_their_bonds": {"O to 3 Mo": 8}}, "known_errors": ["Against 9 binding energies of H, O and small molecules on Ru, Rh and Ir, derived from measurements, the mean absolute error was 0.33 eV (29% of the mean size) in rev-vdW-DF2, 0.49 (43%) in r²SCAN+rVV10, 0.33 (29%) in optB88-vdW and 0.29 (25%) in RPBE. In rev-vdW-DF2, all of them were too strong. RPBE's error is mostly that of NH₃ and two alkanes, which it binds too weakly or not at all. In rev-vdW-DF2, 7 differences between them of over 0.2 eV (0.61 on average) were 25% off, and 100% had the right sign. So rev-vdW-DF2 missed our pass mark (0.2 eV and 25%, with differences under 50% off and 85% right in sign). Trends between faces are barely tested. No measured case had a halogen, a precursor or a large ligand, or was on Mo or a compound.", "In all 26 whole reactions that were checked against tabulated enthalpies (of metal halides, carbonyls and RuO₄), all four methods put the way from the gaseous precursor to the film too far uphill, by a mean 1.6 to 1.9 eV a molecule (47% to 57% of the mean size). Their spread doesn't show this error, and how it's shared among the steps is unknown.", "That check is of clean faces. Among spectators only two values were checked, water's binding among O on Ru and CO's barrier to burning among O on Rh (with 0.44 of a layer, against the measured 0.5), and the mean absolute error was 0.18 eV (20% of the mean size) in rev-vdW-DF2, 0.33 (37%) in r²SCAN+rVV10, 0.18 (21%) in optB88-vdW and 0.27 (30%) in RPBE. These are too few for a pass.", "A lower arrangement may exist. A fragment that is no step's reactant has seldom had such a start.", "Of 161 random states and tops on covered faces, a search twice as long from another seed found one lower by over 0.1 eV for 29 (18%), by 1.12 eV at most, and only a higher one for 25. It found one for 1 of the 2 that had none.", "In 14 random cases with no spin in the narrower cells, VASP's r²SCAN+rVV10 gave the saddles' heights over their two ends within 0.008 eV of this program's on average (1.0% of their mean size), and 0.04 eV at worst."], "search": "The learned potential PET-MAD relaxed 56 starts, and then 32 changes to the lowest. The starts brought the free molecule down onto the layer or into a hole in it, or took its poses from the clean face, so a lower form may lie behind a barrier. Some were set aside, as it broke up (2 starts); it bonded to a spectator (1 start). Another learned potential relaxed the lowest again. DFT relaxed 6 of the proposed structures. The given state is from one that PET-MAD relaxed from a like case's state.", "reaction": "MoO2(acac)2(g) → MoO2(acac)2*", "its_energy_eV": {"covered": {"rev-vdW-DF2": -5.65, "r²SCAN+rVV10": -6.34, "optB88-vdW": -5.63, "RPBE": -2.22, "range": "4.12 eV, 83% of their mean size (0.71 eV without RPBE)", "signs": "agree"}, "clean": {"rev-vdW-DF2": -6.0, "r²SCAN+rVV10": -6.67, "optB88-vdW": -5.95, "RPBE": -2.74}}, "rise_from_the_clean_face_eV": {"r²SCAN+rVV10": 0.33, "optB88-vdW": 0.33, "RPBE": 0.52, "signs": "agree"}, "entrance": "PET-MAD pressed the molecule through the layer onto the slab and lifted it off in several ways, and DFT relaxed only the highest point of the lowest one or two, with the height of its centre held and springs that keep its bonds from stretching far, which can raise it. A point whose layer then moved by over 0.8 Å is passed over, so the easiest way in may be lower. It lay 3.3 Å from the slab, and at -0.85 eV against the free molecule in rev-vdW-DF2. So no clear barrier over the gas was seen, but the potential may hide one further in. In rev-vdW-DF2 it takes 0.6 eV/Å to hold it there, so it's on a steep slope, and the top lies elsewhere.", "in_rev-vdW-DF2": {"bonded": "Mo to 4 Mo; C to 1 Mo (×2); C to 3 Mo; H to 1 Mo; O to 1 Mo; O to 3 Mo (×2)", "bonded_on_the_clean_face": "Mo to 4 Mo; C to 1 Mo (×2); C to 3 Mo; H to 1 Mo; O to 1 Mo; O to 3 Mo (×2)", "bonds_to_the_slab_Å": {"Mo1–Mo(s)": [2.74, 2.74, 2.82, 3.25], "C8–Mo(s)": [2.3], "C10–Mo(s)": [2.46, 2.52, 2.66], "C11–Mo(s)": [2.63], "H13–Mo(s)": [2.1], "O15–Mo(s)": [2.03], "O30–Mo(s)": [2.04, 2.12, 2.15], "O31–Mo(s)": [2.04, 2.12, 2.13]}, "own_bonds_Å": {"C2–C6": 1.5, "Mo1–O7": 2.07, "C6–O7": 1.28, "C6–C8": 1.42, "C8–C10": 1.48, "C10–C11": 1.52, "C11–H13": 1.14, "Mo1–O15": 2.33, "C10–O15": 1.41, "C16–C20": 1.5, "Mo1–O21": 2.04, "C20–O21": 1.29, "C20–C22": 1.4, "C22–C24": 1.4, "C24–C25": 1.5, "Mo1–O29": 2.04, "C24–O29": 1.29, "Mo1–O30": 2.19, "Mo1–O31": 2.14}, "bader_charge_e": -2.24, "bader_charges_e": {"Mo1": 1.64, "C2": 0.01, "C6": 0.77, "O7": -1.12, "C8": -0.22, "C10": 0.23, "C11": -0.03, "O15": -1.03, "C16": 0.02, "C20": 0.73, "O21": -1.11, "C22": -0.03, "C24": 0.73, "C25": 0.02, "O29": -1.09, "O30": -1.1, "O31": -1.08}, "work_function_eV": {"the_layer_alone": 5.01, "with_it": 4.03}, "wavenumbers_cm-1": "37 50 55 83 86 88 98 104 113 137 146 150 167 177 190 199 223 241 251 254 263 274 295 306 352 367 376 395 420 420 446 448 466 504 511 515 531 536 591 591 638 644 665 713 777 803 900 930 936 937 996 1000 1006 1008 1012 1017 1019 1051 1148 1177 1189 1268 1298 1343 1345 1347 1353 1380 1391 1410 1411 1412 1417 1422 1432 1457 1487 1506 1516 2441 2929 2944 2945 2945 2999 3000 3005 3006 3033 3040 3053 3055 3115", "to_the_nearest_spectators_Å": ["H4–O(l) 2.55", "H14–O(l) 3.01", "H19–O(l) 3.28"], "structure_Å": "Mo1 0.00 0.00 2.10; C2 1.55 3.69 3.72; H3 1.52 3.51 4.80; H4 2.53 3.36 3.35; H5 1.44 4.77 3.52; C6 0.48 2.88 3.06; O7 0.52 1.62 3.28; C8 -0.53 3.52 2.29; H9 -0.63 4.59 2.52; C10 -1.80 2.86 1.91; C11 -3.05 3.48 2.53; H12 -2.80 4.08 3.41; H13 -3.63 4.23 1.88; H14 -3.77 2.69 2.79; O15 -1.82 1.46 2.01; C16 -2.75 -2.40 4.39; H17 -3.36 -1.60 4.81; H18 -2.65 -3.22 5.10; H19 -3.27 -2.76 3.49; C20 -1.41 -1.86 3.97; O21 -1.47 -0.76 3.29; C22 -0.22 -2.51 4.31; H23 -0.30 -3.41 4.92; C24 1.06 -2.03 4.03; C25 2.28 -2.70 4.59; H26 2.89 -3.08 3.75; H27 2.03 -3.53 5.26; H28 2.90 -1.97 5.13; O29 1.32 -0.99 3.31; O30 -0.05 -2.04 1.29; O31 1.86 0.61 1.24; Mo(s) 1.49 -1.14 0.10; Mo(s) 0.62 1.42 -0.17; Mo(s) -1.27 -1.20 -0.12; Mo(s) -2.10 1.34 0.00; Mo(s) -0.23 3.91 0.03; Mo(s) -2.97 3.86 -0.08; Mo(s) -0.36 -3.72 0.03; Mo(s) 3.44 1.29 0.00; O(l) 3.74 3.05 1.12; O(l) -6.22 2.28 1.09; O(l) -4.33 -4.79 1.13"}, "doubts": ["Some of these results are doubtful; see the notes after them."], "notes_on_the_results": {"doubts": ["In rev-vdW-DF2 1 of 4 starts of MoO2(acac)2* on the clean face didn't stay as they were. The lowest of those became MoO(acac)2* + O*, 0.04 eV below the given state, which may be short-lived."]}, "run_times": ["a search for a fragment's layers with the learned potential PET-MAD (137 atoms): 3,365 s on 16 vCPUs (AMD EPYC).", "anneals by molecular dynamics, and relaxations with a learned potential, and not DFT (108 atoms): 168 s on one shared H100.", "relaxations with a learned potential, and not DFT, 2 runs (108 to 139 atoms): 2 s each on one shared H100.", "rev-vdW-DF2 relaxation of a slab in our DFT code, 10 runs (108 to 139 atoms): 84 to 4,022 s each on 16 vCPUs (AMD EPYC, Intel Xeon).", "rev-vdW-DF2 single point on a slab in our DFT code, with a search for lower electronic states, 4 runs (108 atoms): 52 to 416 s each on 16 vCPUs (AMD EPYC).", "a search for a fragment's poses with the learned potential PET-MAD (131 atoms): 2,301 s on 16 vCPUs (AMD EPYC).", "a search for a fragment's poses among spectators with the learned potential PET-MAD (139 atoms): 1,574 s on 16 vCPUs (AMD EPYC).", "r²SCAN+rVV10 single point on a slab in our DFT code, with a search for lower electronic states, 4 runs (108 to 139 atoms): 346 to 696 s each on 16 vCPUs (AMD EPYC, AMD EPYC 9755, Intel Xeon).", "optB88-vdW single point on a slab in our DFT code, with a search for lower electronic states, 4 runs (108 to 139 atoms): 77 to 323 s each on 16 vCPUs (AMD EPYC, AMD EPYC 9755, Intel Xeon).", "RPBE single point on a slab in our DFT code, with a search for lower electronic states, 4 runs (108 to 139 atoms): 122 to 236 s each on 16 vCPUs (AMD EPYC, AMD EPYC 9755).", "a run of our DFT code that needed more memory, 3 runs (108 to 139 atoms): 242 to 301 s each on 16 vCPUs (AMD EPYC).", "rev-vdW-DF2 single point on a slab in our DFT code, with a search for lower electronic states, 3 runs (108 to 139 atoms): 292 to 423 s each on 32 vCPUs (AMD EPYC).", "rev-vdW-DF2 force constants of an adsorbate by finite differences in our DFT code, 6 runs (139 atoms): 2,429 to 5,084 s each on 16 vCPUs (AMD EPYC 9755).", "rev-vdW-DF2 relaxation with a molecule's height held in our DFT code, with the learned potential PET-MAD choosing the steps, 2 runs (139 atoms): 1,031 to 2,654 s each on 16 vCPUs (Intel Xeon)."]}